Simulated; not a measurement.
{"formula": "CdPSe2S", "space_group": "C2/m", "property": "orbital make-up of the electronic states", "method": {"name": "r²SCAN+rVV10, with Löwdin's projections of the states", "program": "our DFT code", "known_error": "In our tests on 61 crystals, our DFT code and VASP agreed within 0.05 eV on a centre and 1 point on a share nine times in ten, but another choice of orbitals often changes a share by 10 to 60% of itself, and typically moves a centre by 0.1 eV, or by 0.3 for an early metal's d and 0.7 for a metal's p."}, "notes": ["Our DFT code projects the states on free atoms' orbitals, made orthogonal by Löwdin's method, and our own script averages over energy, so counts and shares are approximate.", "A shell's centre is the mean energy of the middle 80% of its filled states, over all its element's atoms, and its marks are the means around their 10% and 90% points. Its count includes its share of the bonds, so a formally empty shell has one too.", "In our tests against measurement (in arXiv:1505.05245 and arXiv:2007.11150), r²SCAN put the d states of Zn and Cd 1.6 to 3.2 eV too high.", "Energies are from the valence-band top, and states are counted down to −17 eV. A shell may have gaps between its marks, so its centre is a mean and needn't be a level. Weight in a distant band can pull a mark far out, and the centre too.", "The shares of the highest filled and the lowest empty state are means over any states that are degenerate with them. Those within 0.3 eV can differ, since a flatter band nearby can outweigh that state.", "These states are calculated without spin–orbit coupling, which would split Se 4p.", "The remaining notes are on the crystal's structure and ground state.", "The gap in r²SCAN+rVV10 is typically 20 to 30% too narrow, by our tests."], "caution": "Some of these results are doubtful; see the notes after them.", "values": {"filled_shells": {"Cd 4d": {"electrons_per_atom": 10.0, "centre_eV": -8.15, "lower_mark_eV": -8.4, "upper_mark_eV": -7.8}, "P 3p": {"electrons_per_atom": 3.0, "centre_eV": null, "lower_mark_eV": null, "upper_mark_eV": -2.8}, "Se 4p": {"electrons_per_atom": 4.6, "centre_eV": -2.43, "lower_mark_eV": -6.1, "upper_mark_eV": -0.6}, "S 3p": {"electrons_per_atom": 4.7, "centre_eV": -2.93, "lower_mark_eV": -6.5, "upper_mark_eV": -0.9}}, "shares_within_0.3_eV_of_the_valence_band_top_percent": {"Se 4p": 73, "S 3p": 23, "Cd 4d": 3, "the rest": 1}, "shares_within_0.3_eV_of_the_conduction_band_bottom_percent": {"Se 4p": 20, "P 3p": 8, "S 3p": 4, "the rest": 68}, "shares_of_the_highest_filled_state_percent": {"Se 4p": 73, "S 3p": 23, "Cd 4d": 2, "the rest": 1}, "shares_of_the_lowest_empty_state_percent": {"Se 4p": 16, "P 3p": 8, "S 3p": 2, "the rest": 74}}, "structure": {"cell": {"a": 6.35, "b": 11.241, "c": 6.998, "beta": 105.96}, "sites": [["Cd", "4g", 0, 0.1674, 0], ["P", "4i", 0.4573, 0, 0.8326], ["Se", "8j", 0.2398, 0.3398, 0.2669], ["S", "4i", 0.2573, 0, 0.2435]], "relaxed_in": "r²SCAN+rVV10", "starting_structure": "a calculated one, made by putting other elements into a structure from the Materials Project or the Crystallography Open Database and relaxing it with the learned potential PET-OMat"}, "ground_state": {"method": "r²SCAN+rVV10", "program": "our DFT code", "energy_above_hull_meV_per_atom": 1, "magnetic_order": "none"}, "notes_on_the_results": {"notes": ["Part of P 3p lies far down, among the s bands, which pull its lower mark down to −13.3 eV, and can pull its centre too, which comes out at −6.94 eV, so neither is given as a value.", "The rest of the states lies in shells that aren't named, such as most elements' outer s, or in no orbital, as between the atoms. At the conduction-band bottom it is so large that the named shells are a poor description. Most metals' empty p shells aren't projected on, so their neighbours' counts and shares take in part of that weight."]}, "run_times": {"this_property": ["Our DFT code, r²SCAN+rVV10 single point with density of states (10 atoms, 100 k-points, 1,089-point k-mesh for the density of states): 43 s on 16 vCPUs (Intel Xeon)."]}}